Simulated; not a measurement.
{"formula": "CuRu2(P2O7)2", "space_group": "P-1", "property": "Bader charges", "method": {"name": "r²SCAN, with Bader's analysis of the density", "program": "our DFT code", "known_error": "In our tests on over 100 crystals, our DFT code's and VASP's mean charges of an element differed by 0.01 e in the median, and by about 0.3 e at most, in perchlorates, where our DFT code's match a calculation with all the electrons."}, "notes": ["Sites are numbered by element in the order of the structure's list, and are given only where an element's atoms differ by 0.05 e or more.", "A Bader charge is not an oxidation state: in a salt it's usually smaller, and in an alloy it also counts how the atoms share the space.", "Our own script averages the atoms' charges, and gives any maximum of the density on a bond between two like atoms of a non-metal or metalloid to those atoms.", "Electrons between the atoms, as in an electride, count as an atom's unless the density has a maximum there.", "The remaining notes are on the crystal's structure and ground state.", "r²SCAN binds monovalent Cu in oxides too weakly against divalent Cu and the metal, by about 0.1 eV for each Cu atom in our test against measurement. So it makes Cu₂O unstable against CuO and Cu, though the real one is stable.", "Without a U, r²SCAN can turn an insulating oxide or halide with moments into a metal.", "r²SCAN can give a metal moments that are too large, or that the real one lacks, and can choose the wrong order."], "caution": "The crystal's structure or ground state is in some doubt; see the notes after the results.", "structure": {"cell": {"a": 4.82, "b": 6.767, "c": 8.178, "alpha": 92.75, "beta": 92.12, "gamma": 107.6}, "sites": [["Cu", "1a", 0, 0, 0], ["Ru", "1b", 0, 0, 0.5], ["Ru", "1e", 0.5, 0.5, 0], ["P", "2i", 0.0363, 0.66, 0.7695], ["P", "2i", 0.3833, 0.7471, 0.3134], ["O", "2i", 0.1467, 0.8473, 0.6707], ["O", "2i", 0.1241, 0.2858, 0.0804], ["O", "2i", 0.1772, 0.8804, 0.3216], ["O", "2i", 0.1961, 0.5125, 0.343], ["O", "2i", 0.2802, 0.5753, 0.817], ["O", "2i", 0.3839, 0.2151, 0.5496], ["O", "2i", 0.4869, 0.751, 0.1389]], "relaxed_in": "r²SCAN", "starting_structure": "a calculated one from the Materials Project"}, "values": {"mean_charges_e": {"Cu": 0.88, "Ru": 1.86, "P": 3.88, "O": -1.44}, "charges_of_unlike_sites_e": {"Ru1": 1.95, "Ru2": 1.76, "O1": -1.42, "O2": -1.41, "O3": -1.39, "O4": -1.6, "O5": -1.43, "O6": -1.39, "O7": -1.42}, "mean_basin_volumes_Å3": {"Cu": 16.6, "Ru": 11.4, "P": 2.8, "O": 14.5}}, "ground_state": {"method": "r²SCAN", "program": "our DFT code", "energy_above_hull_meV_per_atom": 18, "magnetic_order": "ferromagnetic"}, "notes_on_the_results": {"notes": ["The remaining notes are on the crystal's structure and ground state.", "The ground state's Fermi level lies about 0.8 eV below a gap of about 0.8 eV, with 3 holes between them for every 21 atoms.", "The ground state leaves out spin–orbit coupling, which is strong on Ru, and can change or remove the moments, and with them the order and any gap."]}, "run_times": {"this_property": ["Our DFT code, r²SCAN single point with Bader charges (21 atoms, 480 k-points, spin-polarised): 3.2 min on 16 vCPUs (AMD EPYC)."]}}